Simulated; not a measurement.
{"formula": "CsPtUO6", "space_group": "Imma", "property": "Bader charges", "method": {"name": "r²SCAN, with Bader's analysis of the density", "program": "our DFT code", "known_error": "In our tests on over 100 crystals, our DFT code's and VASP's mean charges of an element differed by 0.01 e in the median, and by about 0.3 e at most, in perchlorates, where our DFT code's match a calculation with all the electrons."}, "notes": ["Sites are numbered by element in the order of the structure's list, and are given only where an element's atoms differ by 0.05 e or more.", "A Bader charge is not an oxidation state: in a salt it's usually smaller, and in an alloy it also counts how the atoms share the space.", "Our own script averages the atoms' charges, and gives any maximum of the density on a bond between two like atoms of a non-metal or metalloid to those atoms.", "Electrons between the atoms, as in an electride, count as an atom's unless the density has a maximum there.", "The values leave out spin–orbit coupling."], "structure": {"cell": {"a": 7.184, "b": 7.875, "c": 10.68}, "sites": [["Cs", "4e", 0, 0.25, 0.6193], ["Pt", "4c", 0.25, 0.25, 0.25], ["U", "4a", 0, 0, 0], ["O", "4e", 0, 0.25, 0.3154], ["O", "4e", 0, 0.25, 0.9252], ["O", "16j", 0.1992, 0.071, 0.1254]], "relaxed_in": "r²SCAN", "starting_structure": "a calculated one from the Alexandria database"}, "values": {"mean_charges_e": {"Cs": 0.91, "Pt": 1.93, "U": 3.01, "O": -0.98}, "charges_of_unlike_sites_e": {"O1": -0.78, "O2": -1.12, "O3": -0.99}, "mean_basin_volumes_Å3": {"Cs": 37.8, "Pt": 11.7, "U": 14.2, "O": 14.6}}, "ground_state": {"method": "r²SCAN", "program": "our DFT code", "energy_above_hull_meV_per_atom": 46, "magnetic_order": "none"}, "notes_on_the_results": {"notes": ["The remaining notes are on the crystal's structure and ground state.", "Spin–orbit coupling takes the ground state's density of states at the Fermi level from 0.37 to 0.29 per eV per atom."]}, "run_times": {"this_property": ["Our DFT code, r²SCAN single point with Bader charges (18 atoms, 300 k-points): 22 s on 16 vCPUs (Intel Xeon)."]}}